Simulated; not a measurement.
{"formula": "Cu2SiS3", "space_group": "Cc", "property": "surface energy and band edges", "of": {"face": "(0 2 1)", "terminations": ["S, with CuS at 0.79 Å beneath it as cut", "Cu, with Cu at 0.61 Å beneath it as cut"]}, "method": {"name": "r²SCAN on a slab", "program": "dft"}, "notes": ["The cut isn't flat, but goes round some atoms.", "The cut breaks 11.7 Cu–S (2.27 to 2.32 Å) and 1.9 Si–S (2.22 Å) bonds per nm², for the two new faces together.", "The slab's two sides differ, so its energy and stress are their means, and any pair of numbers is in the order of the terminations.", "The slab is bare and stoichiometric. A learned potential (PET-OMat) chose its cut.", "The remaining notes are on the crystal's structure and ground state.", "r²SCAN puts Cu's and Ag's filled d levels too high, so such a compound's gap is typically 0.6 to 1.1 eV too narrow, and can close."], "caution": "Some of these results are doubtful; see the notes after them.", "values": {"mean_surface_energy_J_per_m2": null, "ionisation_energy_eV": null, "electron_affinity_eV": null}, "structure": {"cell": {"a": 6.308, "b": 11.102, "c": 6.288, "beta": 108.31}, "sites": [["Cu", "4a", 0, 0.0875, 0], ["Cu", "4a", 0.0003, 0.2551, 0.4978], ["Si", "4a", 0.0216, 0.4152, 0.0203], ["S", "4a", 0.3716, 0.4158, 0.117], ["S", "4a", 0.3824, 0.2387, 0.6178], ["S", "4a", 0.3868, 0.0757, 0.1448]], "relaxed_in": "r²SCAN", "starting_structure": "a calculated one from the Materials Project", "slab": {"atoms": 60, "thickness_A": 20.3, "surface_cell": {"a": 6.31, "b": 8.24, "gamma": 98.2}}}, "ground_state": {"method": "r²SCAN", "program": "dft", "energy_above_hull_meV_per_atom": 6, "magnetic_order": "none"}, "notes_on_the_results": {"notes": ["As cut, the slab has an electric field inside, from a polar cut or from charge that passes between its sides, and it wasn't relaxed. Another termination of this face needn't have one. Such a field tilts a slab's levels, and makes its energy depend on its thickness. So its figures are unreliable, and none is given as a value."], "on_the_method": {"known_error": "None applies, since it gives no value."}}, "run_times": {"this_property": ["The learned potential PET-OMat, first guess at the structure, which DFT may not use (12 atoms): 7 s on 4 vCPUs (AMD EPYC).", "The learned potential PET-OMat, screening and relaxations of candidate slabs, 5 runs (at most 128 atoms): from 77 s (1 face) to 4.3 min (15 faces) on 16 vCPUs, summing to 10 min.", "r²SCAN relaxation in a fixed cell, 2 runs (9 k-points, cell with vacuum): 49 s (24 atoms, 8 steps) and 89 s (36 atoms, 4 steps) on 16 vCPUs.", "r²SCAN single point, 8 runs: from 15 s (24 atoms, 4 k-points, cell with vacuum) to 72 s (24 atoms, 45 k-points) on 4 vCPUs, summing to 3.7 min.", "r²SCAN single point, 19 runs: from 17 s (24 atoms, 40 k-points) to 12 min (72 atoms, 45 k-points, cell with vacuum) on 16 vCPUs, summing to 60 min.", "r²SCAN single point with band energies (36 atoms, 16 k-points, bands at 20 k-points, cell with vacuum): 2.0 min on 16 vCPUs (AMD EPYC).", "r²SCAN single point with band energies, 2 runs (12 atoms, bands at 1 k-point): 14 s (36 k-points) and 16 s (45 k-points) on 4 vCPUs (Intel Xeon).", "HSE06 single point with band energies (12 atoms, 45 k-points, bands at 4 k-points): 66 s on 16 vCPUs (AMD EPYC).", "HSE06 single point (24 atoms, 4 k-points, cell with vacuum): 98 s on 16 vCPUs (AMD EPYC).", "Together these used 21 vCPU-hours.", "These runs were for 9 cuts of its faces together."]}}